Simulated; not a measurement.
{"formula": "Mn2FeAl", "space_group": "Pmmm", "property": "surface energy and work function", "of": {"face": "(0 1 0)", "terminations": ["Mn, with Fe at 0.10 Å beneath it as cut", "Mn, with Al at 0.09 Å beneath it as cut"]}, "method": {"name": "r²SCAN on a slab", "program": "dft", "known_error": "In our r²SCAN tests on four faces of Fe and Ni, work functions were 0.25 to 1.0 eV too low, and Fe's mean surface energy matched measurement; other magnets' are untested."}, "notes": ["The slab was started in the crystal's magnetic order, and no other was tried at the face.", "The surface stress is rough: in our test on one face of a metal, it went from 0.8 to 1.9 N/m with the mesh and the thickness.", "The moments are sizes, for each element's outermost atoms, however deep those lie. Each is within a sphere whose radius is about 0.4 of its atom's shortest bond, so a change in that bond at the face changes the value by that alone.", "The cut breaks 14.5 Fe–Al (2.79 Å), 14.5 Mn–Al (2.67 Å), 14.5 Mn–Fe (2.68 Å) and 14.5 Mn–Mn (2.66 Å) bonds per nm², for the two new faces together.", "The slab's two sides differ, so its energy and stress are their means, and any pair of numbers is in the order of the terminations.", "The slab is bare and stoichiometric. A learned potential (PET-OMat) chose its cut and starting positions, from which r²SCAN relaxed it, with its middle held. A reconstruction may have been missed, and no other thickness was tried.", "The remaining notes are on the crystal's structure and ground state.", "r²SCAN puts the magnetic metals Cr, Fe and Co too low in energy beside many of their compounds, so one that has been made can seem unstable, most of all where that element is among its competing phases.", "r²SCAN can give a metal moments that are too large, or that the real one lacks, and can choose the wrong order.", "r²SCAN's large moments on Mn made several metals' volumes over 5% too large in our tests."], "caution": "The crystal's structure or ground state is in some doubt; see the notes after the results.", "structure": {"cell": {"a": 3.786, "b": 3.852, "c": 3.643}, "sites": [["Mn", "1a", 0, 0, 0], ["Mn", "1f", 0.5, 0.5, 0], ["Fe", "1d", 0.5, 0, 0.5], ["Al", "1g", 0, 0.5, 0.5]], "relaxed_in": "r²SCAN", "starting_structure": "a calculated one from the Alexandria database", "slab": {"atoms": 16, "thickness_A": 15.4, "surface_cell": {"a": 3.64, "b": 3.79, "gamma": 90.0}}}, "values": {"mean_surface_energy_J_per_m2": 1.91, "work_function_eV": [3.86, 4.34], "mean_tensile_surface_stress_averaged_over_directions_N_per_m": 0.5, "outer_atoms_move_out_from_slab_middle_A": [{"Mn": 0.04}, {"Mn": 0.0}], "moment_within_spheres_of_topmost_atoms_μB": [{"Mn": 3.93, "Fe": 2.78}, {"Mn": 3.72, "Fe": 2.58}], "their_moment_within_spheres_in_the_crystal_μB": [{"Mn": 3.33, "Fe": 2.63}, {"Mn": 3.38, "Fe": 2.63}]}, "ground_state": {"method": "r²SCAN", "program": "dft", "energy_above_hull_meV_per_atom": 29, "magnetic_order": "antiferromagnetic"}, "notes_on_the_results": {"notes": ["The remaining notes are on the crystal's structure and ground state.", "The crystal's relaxation moved far from the starting structure.", "The crystal's structure is within 0.1 Å of space group P4/mmm.", "In its magnetic order, a distortion shifts atoms by up to 0.07 Å, which is averaged out in the structure that is given."]}, "run_times": {"this_property": ["The learned potential PET-OMat, first guess at the structure, which DFT may not use (8 atoms): 7 s on 4 vCPUs (AMD EPYC).", "The learned potential PET-OMat, screening and relaxations of candidate slabs, 3 runs (at most 96 atoms): from 35 s (1 face) to 2.5 min (12 faces) on 16 vCPUs (AMD EPYC), summing to 3.9 min.", "r²SCAN relaxation in a fixed cell, 3 runs (spin-polarised, cell with vacuum): from 64 s (16 atoms, 100 k-points, 4 steps) to 3.9 min (40 atoms, 28 k-points, 6 steps) on 16 vCPUs (Intel Xeon), summing to 6.3 min.", "r²SCAN single point, 6 runs (spin-polarised): from 34 s (8 atoms, 2,025 k-points) to 3.4 min (40 atoms, 66 k-points, cell with vacuum) on 16 vCPUs (Intel Xeon), summing to 8.3 min.", "Together these used 4.9 vCPU-hours.", "These runs were for 3 cuts of its faces together."]}}